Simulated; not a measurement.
{"formula": "C10H6N2O4", "space_group": "P-1", "property": "point defect", "of": {"defect": "C vacancy", "site": ["C", "2i", 0.0602, 0.3358, 0.177]}, "method": {"name": "DD-RSH-CAM supercell at one k-point, with the atoms held where r²SCAN+rVV10 left them after a search in PBEsol, and corrected for its size", "program": "VASP 6.6.1, with our DFT code for the band gap and the permittivities, and pydefect 0.10.1 for the correction"}, "notes": ["Only the nearest neighbours are listed, so longer bonds may be left out.", "In our tests on nine oxides of Zn, Cd or main-group metals, DD-RSH-CAM's gap was always wider than the measured one, by 0.7 eV on average. So this gap may be too wide, and levels may lie nearer one edge or both than is given.", "The remaining notes are on the crystal's structure and ground state.", "In a crystal of molecules, the gap in r²SCAN+rVV10 was typically 35 to 45% narrower than by G₀W₀ in our tests."], "caution": "Some of these results are doubtful; see the notes after them.", "structure": {"cell": {"a": 7.494, "b": 7.036, "c": 9.085, "alpha": 111.64, "beta": 104.01, "gamma": 91.12}, "sites": [["C", "2i", 0.0243, 0.192, 0.2433], ["C", "2i", 0.0602, 0.3358, 0.177], ["C", "2i", 0.0997, 0.2274, 0.4065], ["C", "2i", 0.1722, 0.5161, 0.2766], ["C", "2i", 0.2165, 0.4107, 0.5133], ["C", "2i", 0.2526, 0.5579, 0.4452], ["C", "2i", 0.3006, 0.468, 0.6851], ["C", "2i", 0.3696, 0.7424, 0.5438], ["C", "2i", 0.417, 0.6471, 0.7798], ["C", "2i", 0.4511, 0.7816, 0.7063], ["H", "2i", 0.0009, 0.6967, 0.952], ["H", "2i", 0.0692, 0.1127, 0.4519], ["H", "2i", 0.0653, 0.95, 0.8345], ["H", "2i", 0.2041, 0.6288, 0.2285], ["H", "2i", 0.3965, 0.8512, 0.4907], ["H", "2i", 0.4818, 0.6819, 0.908], ["O", "2i", 0.2071, 0.159, 0.6979], ["O", "2i", 0.293, 0.4278, 0.9242], ["O", "2i", 0.3349, 0.0112, 0.0551], ["O", "2i", 0.4021, 0.9061, 0.2556], ["N", "2i", 0.2648, 0.3424, 0.7747], ["N", "2i", 0.4203, 0.0322, 0.1943]], "relaxed_in": "r²SCAN+rVV10", "starting_structure": "a measured one from the Crystallography Open Database"}, "values": {"host_band_gap_eV": 4.07, "stable_charges": [0], "transition_levels": []}, "ground_state": {"method": "r²SCAN+rVV10", "program": "our DFT code", "energy_above_hull_meV_per_atom": 511, "magnetic_order": "none"}, "notes_on_the_results": {"notes": ["Charges from +2 to −2 were calculated, in a supercell of 88 atoms whose images lie 9.2 Å apart. There, at one mean-value k-point, away from Γ, VASP relaxed nine defect structures with PBEsol, and then, with r²SCAN+rVV10, the best at each charge that the defect held. A relaxation stops, often at its first step in the second functional, once it is predicted to gain under 4 meV more in the first or 8 meV in the second, and that gain is counted. One that runs out of steps may have up to 50 meV left. The size correction (after Kumagai and Oba) uses a static permittivity of 2.7 to 4.7 by axis. Of two sites it is on the one that is lowest at a charge of 0, by 1.43 eV in PBEsol. Its other charges were started only there, and on another site its levels may differ. Of the ten sites that C has, only three were calculated.", "VASP then ran DD-RSH-CAM on one of the defect's structures and on the perfect cell, with the atoms held. Those are the states that were stable in r²SCAN or might become so, and the hybrid hasn't tested any other charge. The valence-band top is the perfect cell's highest level, moved by r²SCAN's step from its k-point to the true top, and the gap of 4.1 eV is DD-RSH-CAM's by our DFT code. DD-RSH-CAM's share of exact exchange falls from 100% at short range to 31% at long range, which is the inverse of the crystal's electronic permittivity, and is half way between at 0.4 Å.", "The defect is neutral at every Fermi level, with no level found in the gap. No positive state was found to be stable in the gap. No negative state was found to be stable in the gap.", "Counting from the valence-band top, the study from r²SCAN+rVV10's energies, in HSE06's gap of 2.8 eV, has no level in the gap.", "At a charge of 0, one H atom nearby moves 2.2 Å, into the empty site, and then has 1 C at 1.10 Å, while one other H atom moves 1.3 Å towards the site, and 3 atoms have between them formed 1 C–H bond of 1.10 Å and 1 C–C bond of 1.49 Å.", "It didn't settle on every site, so a lower one may have been missed.", "The remaining notes are on the crystal's structure and ground state.", "The crystal's relaxation moved far from the starting structure.", "Its volume ends 10% smaller and its cell's b ends 9% shorter than in the measured structure from which it began. The calculation leaves out thermal and zero-point expansion."], "on_the_method": {"known_error": "This sort of defect wasn't checked systematically, but donors' levels deeper than 0.1 eV were 0.4 eV from measured ones on average, and anion vacancies' 0.2 eV."}}, "run_times": {"this_property": ["Our DFT code, r²SCAN DFPT permittivity and Born charges with their ground state (44 atoms, 36 k-points, further k-points of its own for the field's response): 15 s on 16 vCPUs (AMD EPYC).", "Our DFT code, RPA@r²SCAN dielectric matrix at one q-point with its ground state (44 atoms, 2 k-points, 1,789 empty bands, 150 eV screening cutoff): 40 s on 16 vCPUs (AMD EPYC).", "Our DFT code, DD-RSH-CAM single point (44 atoms, 36 k-points): 2.6 min on 32 vCPUs (Intel Xeon).", "Our DFT code, DD-RSH-CAM's screened stand-in single point with band energies (44 atoms, 36 k-points, bands at 3 k-points): 3.4 min on 32 vCPUs (Intel Xeon).", "Our DFT code, r²SCAN single point, 2 runs (44 atoms): 10 s (96 k-points) and 11 s (36 k-points) on 16 vCPUs (AMD EPYC).", "Our DFT code, r²SCAN single point with band energies, 3 runs (44 atoms): from 11 s (48 k-points, bands at 4 k-points) to 17 s (36 k-points, bands at 69 k-points) on 16 vCPUs, summing to 40 s.", "Our DFT code, HSE06 single point with band energies (44 atoms, 36 k-points, bands at 3 k-points): 4.1 min on 32 vCPUs (Intel Xeon).", "Our DFT code, r²SCAN DFPT Γ-point phonons, permittivity and Born charges with their ground state (44 atoms, 36 k-points, further k-points of its own for the field's response): 2.9 min on 16 vCPUs (Intel Xeon).", "pydefect, finite-size charge corrections, 7 runs: 2 to 3 s each on 4 vCPUs (Intel Xeon), summing to 15 s.", "Its runs, timed or not, include those on the perfect crystal, and the semilocal search for the defect's structures."]}}